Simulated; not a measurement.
{"material": "amorphous SiO₂/largely crystalline HfO₂ with an oxide layer of 75% Sc and 25% Y", "family": "dipole layers between amorphous silica and largely crystalline hafnia", "design": {"dopant": "Y", "codopant": "Sc", "share": 75}, "added_cations_1e14_per_cm2": {"Sc": 5.44, "Y": 1.81}, "method": "Learned potentials made this structure. NEP89 quenched the two films, and PET-MAD relaxed them, and then, with every mass set to 25 u, melted the middle of the stack at 5000 K, held it at 3200 K for 4.5 ps, cooled it to 1400 K in 9 ps and then to 100 K, and relaxed it. r²SCAN at 500 eV (PAW, Γ point, dipole correction) then relaxed it for up to 12 steps, towards 0.12 eV/Å. Atoms tagged 0 stayed where the potentials put them, and those tagged 2 moved as one body. The undoped stacks' and crystalline oxides' values were calculated beforehand in the DFT code, with the same PAW files. A threshold shift is the vacuum step of a blank, which is the same stack with a layer of HfO₂, less this stack's.", "check_against_measurements": "This method missed its check: for six elements, differences between mean shifts were 0.32 V off, where 0.25 was allowed and predicting no change gives 0.44. That supports a large change's direction, and not its size. The other quantities are unchecked. Measured with Sc alone, in other stacks: −0.05 V for a whole film of its oxide, with fixed charge taken out (Adachi et al., ECS Transactions 11(4), 157, 2007). Measured with Y alone, in other stacks: −0.14 V for 0.1 nm of its oxide, and −0.22 V for 0.7 nm (Zheng et al., IEEE Transactions on Electron Devices, 2022).", "limits": "There is no silicon channel, gate metal or fixed charge, and the layer was put at the interface by hand. The potentials have no explicit long-range electrostatics. PET-MAD's energies favour large dipoles more than r²SCAN's do, so it probably exaggerates differences between layers. The slab's free faces can set its gap. The melt's height is fixed by an assumed volume for each oxide, which the added thickness mostly repeats.", "note": "This is one small glass. Its step scatters from glass to glass by 0.6 to 1.2 V, depending on the layer, so only the mean of many is a prediction. A state's shares are as the DFT code divides it among the atoms, and another division would give other shares.", "zero_of_the_shifts": "The blank only adds HfO₂ to HfO₂, which should shift nothing, yet its vacuum step lies 0.26 ± 0.05 V from that of the stack with no layer, for an unknown cause. So the zero of these shifts is unsure by about that much, and those from the blank were mostly more negative than the measured ones. This layer's mean shift is negative from the blank and positive from the stack with no layer, so the calculation doesn't show which way it moves a threshold.", "threshold_shift_of_all_cells_V": {"mean": -0.136, "standard_error": 0.066, "cells": 128, "mean_from_the_stack_with_no_layer": 0.129}, "r2SCAN": {"vacuum_step_hafnia_less_silica_eV": -1.845, "slab_gap_eV": 3.618, "highest_filled_state_shares": {"O": 0.95, "Si": 0.04, "Hf": 0.0, "Sc": 0.01, "Y": 0.0}, "lowest_empty_state_shares": {"O": 0.29, "Si": 0.01, "Hf": 0.16, "Sc": 0.53, "Y": 0.02}, "threshold_shift_V": 0.201, "largest_force_left_eV_per_angstrom": 0.702, "dopants": {"Sc": {"effective_coordination_number": 4.44, "oxygen_bond_angstrom": 2.059, "share_of_its_oxygens_on_Si": 0.5, "share_of_its_oxygens_on_Hf": 0.5}, "Y": {"effective_coordination_number": 6.67, "oxygen_bond_angstrom": 2.334, "share_of_its_oxygens_on_Si": 0.57, "share_of_its_oxygens_on_Hf": 0.64}}, "Si_O_Si_bridges": 40, "oxygens_on_one_Si": 16, "O_O_bonds": 0}, "structure_from_the_learned_potentials": {"cell_angstrom": [10.5, 10.5, 29.0], "elements": "O O O O O O Si Si Si O O O Si O Si Si Si Si O O O O O Si O O O Si O O Si O O O Si O O O Si O O Si O O O O O Si Si O Si O O O O O Si O O Si O Si O Si Si Si O O Si O O O O Hf Hf O Hf Hf O O Hf O O O Hf O O O O O O O Hf O Hf O O O O O Hf Hf O O O Hf Hf Hf O Hf O Hf O O O Hf O Hf O O O O O Hf O O O O O Hf O O Hf O Hf O O O Hf O O Hf Hf O O O O Sc O Sc O Sc O Sc O O Sc Sc Y O O O Y O", "tags": "11001100000011010001100001110101101101101100000100001011100001010101011112222112122221212122212121222122211211112112121221211112221211111111221211111111111111111111", "positions_angstrom": [[2.827, 4.71, 13.404], [3.798, 5.5, 10.809], [2.245, 6.961, 6.088], [9.739, 0.756, 5.302], [1.318, 1.172, 11.232], [6.309, 10.09, 10.696], [4.377, 3.445, 6.87], [8.325, 4.834, 6.65], [2.793, 5.748, 7.017], [3.972, 4.904, 6.237], [1.731, 2.239, 8.94], [9.006, 8.667, 5.629], [4.7, 8.61, 16.37], [7.477, 9.203, 18.034], [6.05, 4.673, 8.878], [5.86, 10.287, 12.25], [5.438, 9.182, 6.706], [8.047, 7.608, 6.426], [8.058, 1.578, 7.072], [2.693, 3.329, 11.196], [3.915, 8.02, 10.48], [2.16, 9.079, 7.839], [0.265, 2.458, 6.878], [9.608, 6.411, 8.661], [4.755, 3.789, 8.43], [6.469, 3.776, 10.145], [3.2, 7.125, 12.925], [0.835, 10.157, 11.444], [3.973, 8.956, 6.031], [9.539, 4.922, 12.678], [6.451, 1.424, 6.95], [7.039, 9.87, 13.263], [7.362, 4.607, 14.725], [10.213, 9.863, 7.509], [10.265, 4.985, 11.274], [0.103, 3.499, 10.64], [1.187, 9.284, 5.431], [5.695, 6.222, 9.29], [4.353, 4.1, 13.979], [9.506, 5.06, 7.763], [9.499, 5.942, 10.199], [2.664, 4.903, 11.762], [5.422, 9.258, 8.349], [1.712, 4.614, 7.488], [3.032, 2.526, 6.756], [6.487, 8.022, 6.3], [5.645, 2.652, 6.238], [4.188, 6.617, 9.701], [9.346, 2.083, 6.212], [3.34, 6.514, 8.329], [2.411, 8.58, 6.303], [6.914, 4.845, 7.497], [3.616, 6.507, 18.004], [8.411, 7.38, 8.035], [0.448, 9.498, 9.996], [7.497, 6.486, 17.894], [1.414, 2.557, 10.48], [0.404, 7.352, 8.432], [8.251, 6.157, 5.713], [1.647, 2.975, 7.511], [6.047, 0.08, 6.146], [3.417, 8.397, 11.984], [5.942, 1.275, 8.483], [10.45, 0.705, 14.108], [10.173, 9.781, 5.888], [5.354, 0.056, 9.411], [8.738, 3.546, 5.728], [4.192, 0.864, 10.164], [0.667, 8.96, 8.453], [5.128, 3.841, 12.647], [3.47, 8.485, 15.349], [3.915, 2.741, 14.823], [9.602, 10.298, 15.228], [2.084, 4.381, 22.166], [9.081, 4.374, 22.172], [0.332, 0.239, 21.874], [0.337, 6.964, 23.267], [7.387, 7.851, 19.549], [5.582, 6.862, 19.703], [7.335, 5.49, 21.887], [10.155, 7.596, 16.166], [7.335, 0.241, 21.881], [5.586, 5.82, 23.698], [0.316, 2.961, 21.683], [3.833, 1.711, 23.267], [9.089, 4.047, 20.015], [2.082, 0.571, 23.684], [1.565, 0.776, 14.399], [5.581, 3.009, 23.652], [0.275, 9.088, 17.773], [2.092, 8.264, 23.63], [3.851, 8.213, 21.679], [0.328, 1.712, 23.266], [2.981, 1.023, 16.78], [3.842, 6.966, 23.267], [4.556, 9.327, 12.71], [9.088, 8.261, 23.644], [3.613, 3.757, 17.897], [2.088, 5.824, 23.69], [2.075, 3.011, 23.633], [5.587, 9.626, 22.163], [0.319, 7.934, 19.58], [9.084, 0.566, 23.692], [3.836, 0.241, 21.872], [5.592, 8.262, 23.642], [7.325, 2.676, 19.492], [5.876, 10.445, 18.233], [5.587, 4.375, 22.175], [2.102, 9.34, 19.835], [3.811, 2.775, 19.657], [2.014, 6.793, 19.866], [2.86, 6.512, 14.798], [5.578, 0.566, 23.69], [2.2, 1.524, 19.536], [0.342, 6.582, 17.926], [7.331, 1.712, 23.274], [7.416, 1.22, 17.95], [9.083, 9.625, 22.165], [5.37, 1.542, 19.366], [9.09, 5.819, 23.696], [3.841, 2.962, 21.686], [8.351, 7.932, 15.288], [3.839, 5.488, 21.882], [1.867, 0.076, 18.121], [4.627, 5.309, 15.028], [5.537, 4.039, 19.986], [9.321, 5.662, 16.134], [9.074, 3.009, 23.65], [7.329, 2.959, 21.689], [2.085, 9.63, 22.159], [9.129, 6.736, 19.777], [0.333, 5.487, 21.881], [3.797, 7.859, 19.566], [2.09, 4.089, 20.026], [0.285, 2.627, 19.58], [9.05, 1.558, 19.857], [0.256, 1.206, 18.005], [9.163, 9.295, 20.025], [1.994, 5.331, 18.294], [4.087, 9.136, 17.869], [0.331, 8.212, 21.681], [7.339, 6.966, 23.274], [9.093, 5.231, 18.29], [7.341, 8.21, 21.684], [2.084, 9.293, 12.011], [5.224, 1.217, 12.674], [10.268, 10.336, 12.668], [9.163, 4.102, 14.387], [7.444, 3.97, 18.005], [2.596, 3.023, 16.268], [1.266, 5.627, 11.462], [7.691, 9.761, 15.029], [1.014, 7.289, 14.914], [9.078, 0.102, 18.439], [2.096, 5.009, 16.167], [0.339, 3.947, 18.067], [7.294, 6.256, 15.668], [5.009, 2.667, 11.035], [3.646, 0.474, 14.392], [5.632, 7.331, 16.4], [9.826, 2.205, 14.18], [5.655, 9.388, 19.975], [5.521, 5.36, 18.102], [5.595, 9.998, 16.053]]}, "structure_after_r2SCAN": {"cell_angstrom": [10.5, 10.5, 29.0], "elements": "O O O O O O Si Si Si O O O Si O Si Si Si Si O O O O O Si O O O Si O O Si O O O Si O O O Si O O Si O O O O O Si Si O Si O O O O O Si O O Si O Si O Si Si Si O O Si O O O O Hf Hf O Hf Hf O O Hf O O O Hf O O O O O O O Hf O Hf O O O O O Hf Hf O O O Hf Hf Hf O Hf O Hf O O O Hf O Hf O O O O O Hf O O O O O Hf O O Hf O Hf O O O Hf O O Hf Hf O O O O Sc O Sc O Sc O Sc O O Sc Sc Y O O O Y O", "tags": "11001100000011010001100001110101101101101100000100001011100001010101011112222112122221212122212121222122211211112112121221211112221211111111221211111111111111111111", "positions_angstrom": [[2.905, 4.658, 13.262], [3.854, 5.435, 10.706], [2.245, 6.961, 6.088], [9.739, 0.756, 5.302], [1.215, 1.176, 11.275], [6.376, 10.12, 10.575], [4.377, 3.445, 6.87], [8.325, 4.834, 6.65], [2.793, 5.748, 7.017], [3.972, 4.904, 6.237], [1.731, 2.239, 8.94], [9.006, 8.667, 5.629], [4.428, 8.599, 15.653], [7.197, 8.903, 17.17], [6.05, 4.673, 8.878], [6.003, 10.26, 12.138], [5.438, 9.182, 6.706], [8.047, 7.608, 6.426], [8.058, 1.578, 7.072], [2.668, 3.302, 11.138], [3.919, 8.001, 10.432], [2.16, 9.079, 7.839], [0.265, 2.458, 6.878], [9.608, 6.411, 8.661], [4.755, 3.789, 8.43], [6.507, 3.763, 10.111], [3.323, 7.012, 12.848], [0.969, 10.099, 11.487], [3.973, 8.956, 6.031], [9.577, 4.905, 12.596], [6.451, 1.424, 6.95], [7.253, 10.016, 13.081], [7.127, 4.333, 14.186], [10.213, 9.863, 7.509], [10.298, 4.986, 11.203], [0.082, 3.489, 10.577], [1.187, 9.284, 5.431], [5.732, 6.234, 9.262], [4.275, 3.807, 13.828], [9.506, 5.06, 7.763], [9.49, 5.96, 10.191], [2.701, 4.889, 11.651], [5.422, 9.258, 8.349], [1.712, 4.614, 7.488], [3.032, 2.526, 6.756], [6.487, 8.022, 6.3], [5.645, 2.652, 6.238], [4.222, 6.61, 9.66], [9.346, 2.083, 6.212], [3.34, 6.514, 8.329], [2.411, 8.58, 6.303], [6.914, 4.845, 7.497], [3.197, 6.35, 16.946], [8.411, 7.38, 8.035], [0.588, 9.431, 10.049], [7.147, 6.173, 17.069], [1.384, 2.538, 10.466], [0.404, 7.352, 8.432], [8.251, 6.157, 5.713], [1.647, 2.975, 7.511], [6.047, 0.08, 6.146], [3.578, 8.313, 11.981], [5.942, 1.275, 8.483], [10.347, 0.51, 14.182], [10.173, 9.781, 5.888], [5.339, 0.041, 9.366], [8.738, 3.546, 5.728], [4.133, 0.804, 10.078], [0.667, 8.96, 8.453], [5.1, 3.682, 12.506], [3.052, 8.71, 14.882], [3.612, 2.437, 14.431], [9.349, 10.151, 15.211], [1.869, 3.976, 21.405], [8.866, 3.97, 21.412], [0.117, -0.165, 21.114], [0.122, 6.56, 22.507], [7.088, 7.542, 18.725], [5.275, 6.479, 18.837], [7.12, 5.085, 21.127], [10.018, 7.252, 15.542], [7.12, -0.164, 21.121], [5.371, 5.416, 22.938], [0.101, 2.557, 20.923], [3.618, 1.307, 22.506], [8.873, 3.69, 19.28], [1.867, 0.167, 22.924], [1.409, 0.706, 14.779], [5.366, 2.604, 22.891], [0.147, 8.712, 17.095], [1.877, 7.86, 22.87], [3.636, 7.809, 20.918], [0.113, 1.308, 22.506], [3.277, 0.977, 16.872], [3.627, 6.562, 22.506], [4.843, 9.135, 12.62], [8.873, 7.857, 22.884], [3.343, 3.537, 17.289], [1.873, 5.42, 22.93], [1.86, 2.606, 22.873], [5.372, 9.222, 21.402], [0.072, 7.575, 18.852], [8.869, 0.162, 22.931], [3.622, -0.164, 21.112], [5.377, 7.858, 22.881], [7.138, 2.32, 18.782], [5.602, 10.245, 17.588], [5.372, 3.971, 21.414], [1.899, 8.952, 19.128], [3.565, 2.286, 18.858], [1.854, 6.402, 19.133], [2.908, 6.269, 14.745], [5.364, 0.162, 22.929], [1.896, 1.092, 19.08], [0.093, 6.206, 17.288], [7.116, 1.308, 22.514], [7.194, 0.91, 17.206], [8.868, 9.221, 21.404], [5.282, 1.19, 18.906], [8.875, 5.414, 22.935], [3.626, 2.557, 20.925], [8.251, 7.652, 14.6], [3.624, 5.084, 21.122], [1.78, -0.257, 17.519], [4.631, 4.814, 15.053], [5.293, 3.662, 19.226], [9.116, 5.367, 15.515], [8.86, 2.605, 22.889], [7.114, 2.555, 20.928], [1.87, 9.226, 21.398], [8.808, 6.406, 18.997], [0.118, 5.082, 21.121], [3.558, 7.48, 18.795], [1.835, 3.67, 19.306], [0.083, 2.26, 18.869], [8.867, 1.185, 19.057], [0.196, 0.886, 17.289], [8.936, 8.937, 19.211], [1.749, 4.942, 17.622], [3.962, 8.843, 17.24], [0.116, 7.807, 20.921], [7.124, 6.562, 22.513], [8.806, 4.906, 17.57], [7.126, 7.806, 20.923], [2.39, 9.474, 12.089], [5.183, 1.103, 12.502], [10.48, 10.089, 12.788], [8.963, 3.832, 14.075], [7.205, 3.632, 17.291], [2.089, 2.562, 15.728], [1.306, 5.615, 11.349], [7.475, 9.446, 14.858], [1.048, 6.947, 14.517], [8.935, -0.213, 17.574], [1.823, 4.559, 15.555], [0.11, 3.586, 17.333], [7.003, 6.053, 14.935], [5.014, 2.612, 10.861], [3.544, 0.269, 13.874], [5.256, 7.312, 15.235], [9.784, 2.007, 14.038], [5.514, 9.013, 19.244], [5.256, 4.849, 17.313], [5.32, 9.982, 15.427]]}, "run_times": ["melt and quench of 2 cells with the learned potential PET-MAD, 64 runs (164 atoms): 3,015 to 5,520 s each on 4 vCPUs (AMD EPYC, Intel Xeon).", "r²SCAN relaxation, 128 runs (164 atoms): 101 to 997 s each on 16 vCPUs (AMD EPYC, Intel Xeon).", "HSE06 single point, 4 runs (164 atoms): 421 to 898 s each on 16 vCPUs (AMD EPYC, Intel Xeon)."]}